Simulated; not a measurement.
{"formula": "CsHf2(PO4)3", "space_group": "R-3c", "property": "orbital make-up of the electronic states", "method": {"name": "r²SCAN, with Löwdin's projections of the states", "program": "our DFT code", "known_error": "In our tests on 61 crystals, our DFT code and VASP agreed within 0.05 eV on a centre and 1 point on a share nine times in ten, but another choice of orbitals often changes a share by 10 to 60% of itself, and typically moves a centre by 0.1 eV, or by 0.3 for an early metal's d and 0.7 for a metal's p."}, "notes": ["Our DFT code projects the states on free atoms' orbitals, made orthogonal by Löwdin's method, and our own script averages over energy, so counts and shares are approximate.", "A shell's centre is the mean energy of the middle 80% of its filled states, over all its element's atoms, and its marks are the means around their 10% and 90% points. Its count includes its share of the bonds, so a formally empty shell has one too.", "What a shell has below the lowest energy that is counted, as in the 2s bands of N, O and F, is left out, so its count can be short.", "Energies are from the valence-band top, and states are counted down to −12 eV, or −17 for Cs 5p. A shell may have gaps between its marks, so its centre is a mean and needn't be a level. Weight in a distant band can pull a mark far out, and the centre too.", "The shares of the highest filled and the lowest empty state are means over any states that are degenerate with them. Those within 0.3 eV can differ, since a flatter band nearby can outweigh that state.", "The rest of the states lies in shells that aren't named, such as most elements' outer s, or in no orbital, as between the atoms. Most metals' empty p shells aren't projected on, so their neighbours' counts and shares take in part of that weight.", "The empty d shell of Cs isn't projected on, so the other atoms' shares take in part of that weight.", "These states are calculated without spin–orbit coupling, which would split Cs 5p and Hf 5d.", "The remaining notes are on the crystal's structure and ground state.", "The gap in r²SCAN is typically 20 to 30% too narrow, by our tests."], "structure": {"cell": {"a": 8.573, "c": 24.964}, "sites": [["Cs", "6b", 0, 0, 0], ["Hf", "12c", 0, 0, 0.1532], ["P", "18e", 0.2823, 0, 0.25], ["O", "36f", 0.0261, 0.2044, 0.8963], ["O", "36f", 0.0682, 0.2177, 0.203]], "relaxed_in": "r²SCAN", "starting_structure": "a calculated one from the Materials Cloud three-dimensional crystals database, as copied in the data set Massive Atomic Diversity"}, "values": {"filled_shells": {"Cs 5p": {"electrons_per_atom": 6.0, "centre_eV": -5.43, "lower_mark_eV": -6.0, "upper_mark_eV": -3.7}, "Hf 5d": {"electrons_per_atom": 1.7, "centre_eV": -3.87, "lower_mark_eV": -7.2, "upper_mark_eV": -1.1}, "P 3p": {"electrons_per_atom": 1.0, "centre_eV": -4.99, "lower_mark_eV": -6.1, "upper_mark_eV": -2.3}, "O 2p": {"electrons_per_atom": 5.0, "centre_eV": -2.59, "lower_mark_eV": -6.2, "upper_mark_eV": -0.3}}, "shares_within_0.3_eV_of_the_valence_band_top_percent": {"O 2p": 98, "the rest": 1}, "shares_within_0.3_eV_of_the_conduction_band_bottom_percent": {"Hf 5d": 75, "O 2p": 9, "P 3p": 7, "the rest": 9}, "shares_of_the_highest_filled_state_percent": {"O 2p": 99, "the rest": 1}, "shares_of_the_lowest_empty_state_percent": {"Hf 5d": 71, "P 3p": 10, "O 2p": 7, "the rest": 12}}, "ground_state": {"method": "r²SCAN", "program": "our DFT code", "energy_above_hull_meV_per_atom": 0, "magnetic_order": "none"}, "notes_on_the_results": {"notes": ["The highest energy at which Cs 5p holds most of the states is −5.48 eV, with no empty range between that and the next filled states."]}, "run_times": {"this_property": ["Our DFT code, r²SCAN single point with density of states (36 atoms, 4×4×4 k-mesh, 8×8×8 k-mesh for the density of states): 55 s on 16 vCPUs (AMD EPYC)."]}}